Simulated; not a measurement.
{"formula": "VO2", "space_group": "Imm2", "property": "refractive index and optical absorption", "method": {"name": "r²SCAN+U by independent particles, moved to HSE06's gap, without excitons, local fields, phonons or spin–orbit coupling", "program": "dft", "known_error": "We have no test on magnets, and in our tests on 54 other crystals with direct gaps over 1.2 eV, it missed the refractive index measured below the gap by 3% on average."}, "notes": ["In a magnet one shift for all transitions is crude, and those within an ion's own shell, which colour many such crystals, are missing.", "HSE06 can hold up moments and open a false gap in a compound that is really a metal, as many with one d electron or a mixed valence are.", "The onsets share the error of HSE06's gap. In our tests on seven magnetic oxides of Ti or V, HSE06's gap was 0.9 to 2.2 eV wider than the measured one.", "The remaining notes are on the crystal's structure and ground state.", "r²SCAN+U can choose the wrong magnetic order, or give one to a crystal that really has none.", "A U can give moments to a compound with one d electron that really has none, as it does the metal SrVO₃, and VO₂, whose ions really pair.", "With a U, an order of the d orbitals can distort a crystal far more than it really does."], "caution": "Some of these results are doubtful; see the notes after them.", "structure": {"cell": {"a": 3.789, "b": 8.419, "c": 8.45}, "sites": [["V", "2a", 0, 0, 0], ["V", "2a", 0, 0, 0.4049], ["V", "4d", 0, 0.2954, 0.7015], ["O", "2b", 0, 0.5, 0.5465], ["O", "2b", 0, 0.5, 0.848], ["O", "4d", 0, 0.1523, 0.1945], ["O", "4d", 0, 0.1556, 0.5311], ["O", "4d", 0, 0.1598, 0.8472]], "relaxed_in": "r²SCAN+U (U = 1 eV on V)", "starting_structure": "a calculated one from the Materials Project"}, "values": {"refractive_index_at_long_wavelengths": 2.93, "electronic_permittivity": 8.74, "refractive_index_at_589_nm": 4.23, "refractive_index_at_589_nm_by_polarisation": {"along a": 2.61, "along b": 4.92, "along c": 5.14}, "birefringence_at_long_wavelengths": 0.806, "birefringence_at_589_nm": 2.524, "abbe_number": null, "onset_of_direct_absorption_at_1_per_μm_eV": 1.73, "onset_above_band_gap_eV": 0.05, "onset_of_direct_absorption_at_10_per_μm_eV": 1.96, "direct_absorption_at_589_nm_per_μm": 42, "efficiency_of_an_ideal_solar_cell_0.5_μm_thick_by_direct_absorption_percent": 27.5}, "measured": ["Measured on VO2 (P21/c): electronic permittivity 9.7.", "Measured on VO2 (P21/c): refractive index 2.76 (at 3400 nm).", "Measured on VO2 (P21/c): refractive index 2.51 (at 630 nm).", "Measured on VO2 (P21/c): refractive index 2.59."], "ground_state": {"method": "r²SCAN+U", "program": "dft", "energy_above_hull_meV_per_atom": 29, "magnetic_order": "antiferromagnetic"}, "notes_on_the_results": {"notes": ["Every transition is moved up by 0.74 eV, which makes the least direct gap 1.73 eV, as in HSE06. The band gap in HSE06 is 1.68 eV, and without phonons nothing is absorbed between the two.", "The transition across r²SCAN+U's least direct gap is weak: its Kane energy 2|p|²/m is 0.04 eV, as a mean over polarisations (0.01 along a, 0.11 along b and 0.00 along c). No transition at that point up to 3.0 eV higher has a mean Kane energy of 1 eV.", "The polarisations' onsets lie close together: their spread, from where one reaches 1 per μm to where all do, is 0.03 eV.", "Up to 9 eV, the mean ε₂, smoothed, has peaks of 17 at 2.2 eV, 5.1 at 4.0 eV, 5.7 at 4.9 eV and 6.6 at 6.2 eV.", "Light of 589 nm lies above the direct gap, so the index there is the real part of a complex one, which we haven't tested and which can change fast with the wavelength. The mean index doesn't rise from 656 nm to 486, where it is 4.03 and 2.55, so it has no Abbe number.", "The mean indices, the absorption, its onsets and the efficiency are from n and k averaged over the three principal polarisations, whose permittivities are the eigenvalues of the complex tensor. The electronic permittivity is the mean of those eigenvalues in the static limit, and so needn't be the mean index squared. At 589 nm the three polarisations have indices of 2.63, 4.92 and 5.13, and coefficients 4πk/λ of 7.2, 70 and 50 per μm. Where the polarisations differ much, a real film or powder can be far from their mean, depending on its grains' size and orientation.", "Sunlight (AM1.5G) offers 23.0 mA/cm² above the band gap of 1.68 eV, of which a film 500 nm thick on a mirror, with no reflection at its front, absorbs 21.6. With only the radiative loss of a perfect absorber with that gap, a film's efficiency would be 27.5%.", "The order of its spins splits polarisations that the given structure makes alike, so the spread of the onsets is unsure, and the birefringence may owe something to that order.", "The remaining notes are on the crystal's structure and ground state.", "The crystal's relaxation began in space group I4/mmm with 12 atoms in the primitive cell, and didn't keep that symmetry.", "The crystal lies 29 meV per atom above another structure of this formula, one from our own calculations in space group P2_1/c.", "Another structure of this formula, a measured one (COD 3000344) in space group P2_1/c, lies 20 meV per atom below the crystal."]}, "run_times": {"this_property": ["HSE06 single point with band energies (24 atoms, 32 k-points, bands at 6 k-points, spin-polarised): 2.1 min on 16 vCPUs (AMD EPYC).", "r²SCAN+U single point with independent-particle optics, 2 runs (24 atoms, 180 k-points, spin-polarised): 1.8 min (1 k-point for the optics, 70 empty bands) and 40 min (103 empty bands) on 16 vCPUs (AMD EPYC).", "Together these used 12 vCPU-hours."]}}